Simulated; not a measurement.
{"formula": "YAg2GeSe4", "space_group": "Cm", "property": "electric field gradients and quadrupole couplings", "method": {"name": "r²SCAN", "program": "dft", "known_error": "In our tests on 74 crystals, 83 quadrupole couplings of various elements lay typically 10% from the measured ones, and within 25% four times in five, though small ones can be far off."}, "notes": ["The gradients are for atoms at rest. Vzz is the tensor's principal value of largest size. A coupling is the size of eQVzz/h, for the isotope's tabulated quadrupole moment Q (Stone, IAEA, INDC(NDS)-0833, 2021). A site's number counts its element's sites in the structure's order."], "caution": "Some of these results are doubtful; see the notes after them.", "values": {"sites": {"Ag1": {"Vzz_1e21_V_per_m2": null}, "Ag2": {"Vzz_1e21_V_per_m2": 2.84, "asymmetry": 0.27}, "Y": {"Vzz_1e21_V_per_m2": -1.67, "asymmetry": 0.55}, "Ge": {"Vzz_1e21_V_per_m2": -5.82, "asymmetry": 0.22, "Vzz_axis": "along c (towards a neighbouring Se)", "isotope": "73Ge", "quadrupole_coupling_size_MHz": 27.6, "highest_NQR_line_MHz": 4.58}, "Se1": {"Vzz_1e21_V_per_m2": -21.4, "asymmetry": 0.81}, "Se2": {"Vzz_1e21_V_per_m2": -15.6, "asymmetry": 0.15}, "Se3": {"Vzz_1e21_V_per_m2": -19.4, "asymmetry": 0.41}, "Se4": {"Vzz_1e21_V_per_m2": -16.0, "asymmetry": 0.18}}}, "structure": {"cell": {"a": 13.053, "b": 5.534, "c": 5.646, "beta": 115.61}, "sites": [["Ag", "2a", 0, 0, 0], ["Ag", "2a", 0.2478, 0, 0.7689], ["Y", "2a", 0.4978, 0, 0.5389], ["Ge", "2a", 0.7475, 0, 0.2358], ["Se", "2a", 0.2522, 0, 0.2798], ["Se", "2a", 0.5106, 0, 0.0437], ["Se", "2a", 0.743, 0, 0.787], ["Se", "2a", 0.9854, 0, 0.4933]], "relaxed_in": "r²SCAN", "starting_structure": "a calculated one from the Alexandria database"}, "ground_state": {"method": "r²SCAN", "program": "dft", "energy_above_hull_meV_per_atom": 83, "magnetic_order": "none"}, "notes_on_the_results": {"notes": ["In 10²¹ V/m², Vzz comes out as −0.53 (asymmetry 0.57) at Ag1. That isn't given as a value, since it changes much with the k-points.", "By Löwdin's projections, Ge's p orbital along the axis of Vzz holds 0.70 electrons, and the two across it 0.65 each on average. These counts move charge from anions to cations, so they compare only between sites with like neighbours, and to about 0.03 electron. In our tests an imbalance of under 0.2 electron followed the gradient poorly.", "At Ag2, Y, Se1, Se2, Se3 and Se4, a coarser mesh of k-points may change the gradient by up to a quarter, or by 0.04 × 10²¹ V/m² where it is small.", "Where the asymmetry is near 1, Vzz's sign and axis say little."]}, "run_times": {"this_property": ["r²SCAN single point with electric field gradients, 2 runs (8 atoms): 20 s (1,024 k-points) and 53 s (2,304 k-points) on 16 vCPUs (AMD EPYC).", "r²SCAN single point (8 atoms, 560 k-points): 24 s on 16 vCPUs (AMD EPYC).", "Together these used 26 vCPU-minutes."]}}